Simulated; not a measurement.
{"formula": "InGaP2", "space_group": "I-42d", "property": "core-level binding energy in X-ray photoemission", "of": {"line": "In 3d5/2"}, "method": {"name": "HSE06 without the valence electrons' spin–orbit coupling, with a core electron taken out of one atom in a supercell of 64 atoms, and the valence electrons relaxed (ΔSCF)", "program": "dft", "known_error": "In our tests without moments, this calculation in HSE06 put 15 measured lines of elements past Ti too low by 0.4 to 2.8 eV, so only differences between one element's crystals should be set against measurements."}, "notes": ["The hole leaves the supercell charged. The DFT code adds 0.19 eV for its periodic images, with the electrons' permittivity of 9.5 to 9.7 that it gives in r²SCAN.", "Counted from the valence band's top, an energy tells as much of that top as of the atom's charge, and a spectrum that is counted from the Fermi level would lie higher.", "The energies are the calculation's own, with no measured line to set their scale. In the supercell, the DFT code's search for a lower state of the electrons was off. Satellites, vibrations and surfaces are left out.", "The remaining notes are on the crystal's structure and ground state.", "The gap in r²SCAN is typically 20 to 30% too narrow, by our tests."], "caution": "The crystal's structure or ground state is in some doubt; see the notes after the results.", "values": {"binding_energy_from_the_valence_band_top_eV": 441.09, "counted_from": "the valence band's top"}, "structure": {"cell": {"a": 5.69, "c": 11.279}, "sites": [["In", "4a", 0, 0, 0], ["Ga", "4b", 0, 0, 0.5], ["P", "8d", 0.2771, 0.25, 0.125]], "relaxed_in": "r²SCAN", "starting_structure": "a calculated one from the Alexandria database"}, "ground_state": {"method": "r²SCAN", "program": "dft", "energy_above_hull_meV_per_atom": 12, "magnetic_order": "none"}, "notes_on_the_results": {"notes": ["The same calculation in plain r²SCAN gives 443.70 eV. Part of that difference is the core's own, and alike in all of the element's crystals.", "The remaining notes are on the crystal's structure and ground state.", "Learned potentials relaxed some other structures of this formula and put them higher, and DFT didn't calculate them, so one may still be lower."]}, "run_times": {"this_property": ["HSE06 single point (8 atoms, 72 k-points): 13 s on 16 vCPUs (AMD EPYC).", "r²SCAN DFPT permittivity and Born charges with their ground state (8 atoms, 5×5×5 k-mesh, 7×7×7 k-mesh for the density and further k-points of its own for the field's response): 20 s on 16 vCPUs (AMD EPYC).", "pydefect, image-charge correction: 1 s on 4 vCPUs (Intel Xeon).", "HSE06 ΔSCF core-level binding energy from a ground state and a spin-polarised core-hole run (64 atoms, 9 k-points): 34 min on 32 vCPUs (AMD EPYC).", "r²SCAN single point (8 atoms, 72 k-points): 8 s on 4 vCPUs (AMD EPYC).", "r²SCAN ΔSCF core-level binding energy from a ground state and a spin-polarised core-hole run (64 atoms, 9 k-points): 71 s on 16 vCPUs (AMD EPYC).", "Together these used 18 vCPU-hours."]}}